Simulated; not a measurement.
{"formula": "Sr6ScAl(BO3)6", "space_group": "R-3", "property": "Raman spectrum", "method": {"name": "harmonic modes at Γ, from force constants, Born charges and Raman tensors by perturbation theory in r²SCAN, with Placzek's formula for a powder's areas at 532 nm and 300 K, off resonance", "program": "The DFT code, with our own scripts for the modes, their symmetries and their areas", "known_error": "In our tests on 40 insulators, half of 110 measured Raman lines were met within 1.4%, and nine in ten within 7%; the line of largest area was the one that is measured strongest in 8 of 10 crystals (whose spectra we took from memory), and no efficiency was set against a measured one."}, "notes": ["Strongest means of largest area. Widths aren't calculated, and a narrow line may stand taller.", "Only a few kinds of bond are examined in naming a mode's motion, so it may also stretch others.", "The remaining notes are on the crystal's structure and ground state.", "The gap in r²SCAN is typically 20 to 30% too narrow, by our tests."], "caution": "Some of these results are doubtful; see the notes after them.", "structure": {"cell": {"a": 12.04, "c": 9.002}, "sites": [["Sr", "18f", 0.0401, 0.4727, 0.305], ["Sc", "3a", 0, 0, 0], ["Al", "3b", 0, 0, 0.5], ["B", "18f", 0.056, 0.1864, 0.2388], ["O", "18f", 0.0108, 0.2643, 0.1914], ["O", "18f", 0.0279, 0.8754, 0.1428], ["O", "18f", 0.0439, 0.1501, 0.3862]], "relaxed_in": "r²SCAN", "starting_structure": "a calculated one from the Materials Cloud three-dimensional crystals database, as copied in the data set Massive Atomic Diversity"}, "values": {"lines_allowed_by_symmetry": 30, "strongest_line_cm-1": 950, "strongest_line_percent_of_area": 19, "strongest_line_efficiency_1e-9_per_cm_per_sr": 19, "total_efficiency_1e-9_per_cm_per_sr": 100, "lines": [{"frequency_cm-1": 105, "symmetry": "Ag", "area_percent_of_strongest": 2, "kinetic_energy_and_motion": "Sr 94%"}, {"frequency_cm-1": 109, "symmetry": "Eg", "area_percent_of_strongest": 4, "kinetic_energy_and_motion": "Sr 96%"}, {"frequency_cm-1": 125, "symmetry": "Ag", "area_percent_of_strongest": "<1", "kinetic_energy_and_motion": "Sr 88%"}, {"frequency_cm-1": 139, "symmetry": "Eg", "area_percent_of_strongest": 5, "kinetic_energy_and_motion": "Sr 93%"}, {"frequency_cm-1": 153, "symmetry": "Ag", "area_percent_of_strongest": 6, "kinetic_energy_and_motion": "Sr 94%"}, {"frequency_cm-1": 170, "symmetry": "Ag", "area_percent_of_strongest": 23, "kinetic_energy_and_motion": "O 87%; shifts BO₃ groups"}, {"frequency_cm-1": 175, "symmetry": "Eg", "area_percent_of_strongest": 8, "kinetic_energy_and_motion": "Sr 93%"}, {"frequency_cm-1": 210, "symmetry": "Eg", "area_percent_of_strongest": 6, "kinetic_energy_and_motion": "O 82%; shifts BO₃ groups"}, {"frequency_cm-1": 220, "symmetry": "Ag", "area_percent_of_strongest": 1, "kinetic_energy_and_motion": "O 84%"}, {"frequency_cm-1": 228, "symmetry": "Eg", "area_percent_of_strongest": 42, "kinetic_energy_and_motion": "O 90%; turns BO₃ groups"}, {"frequency_cm-1": 250, "symmetry": "Eg", "area_percent_of_strongest": 51, "kinetic_energy_and_motion": "O 92%; turns BO₃ groups"}, {"frequency_cm-1": 250, "symmetry": "Ag", "area_percent_of_strongest": 2, "kinetic_energy_and_motion": "O 86%"}, {"frequency_cm-1": 268, "symmetry": "Eg", "area_percent_of_strongest": 3, "kinetic_energy_and_motion": "O 83%; shifts BO₃ groups"}, {"frequency_cm-1": 309, "symmetry": "Ag", "area_percent_of_strongest": 20, "kinetic_energy_and_motion": "O 83%; shifts BO₃ groups"}, {"frequency_cm-1": 328, "symmetry": "Eg", "area_percent_of_strongest": 9, "kinetic_energy_and_motion": "O 85%; shifts BO₃ groups"}, {"frequency_cm-1": 344, "symmetry": "Eg", "area_percent_of_strongest": 95, "kinetic_energy_and_motion": "O 98%; turns BO₃ groups"}, {"frequency_cm-1": 355, "symmetry": "Ag", "area_percent_of_strongest": 18, "kinetic_energy_and_motion": "O 89%"}, {"frequency_cm-1": 451, "symmetry": "Ag", "area_percent_of_strongest": 21, "kinetic_energy_and_motion": "O 89%; turns BO₃ groups"}, {"frequency_cm-1": 585, "symmetry": "Eg", "area_percent_of_strongest": 13, "kinetic_energy_and_motion": "O 91%; bends BO₃ groups"}, {"frequency_cm-1": 599, "symmetry": "Ag", "area_percent_of_strongest": 9, "kinetic_energy_and_motion": "O 92%; bends BO₃ groups"}, {"frequency_cm-1": 612, "symmetry": "Eg", "area_percent_of_strongest": 1, "kinetic_energy_and_motion": "O 91%; bends BO₃ groups"}, {"frequency_cm-1": 619, "symmetry": "Ag", "area_percent_of_strongest": 7, "kinetic_energy_and_motion": "O 87%; bends BO₃ groups"}, {"frequency_cm-1": 760, "symmetry": "Eg", "area_percent_of_strongest": 12, "kinetic_energy_and_motion": "B 76%, O 24%; bends BO₃ groups"}, {"frequency_cm-1": 767, "symmetry": "Ag", "area_percent_of_strongest": 8, "kinetic_energy_and_motion": "B 73%, O 27%; bends BO₃ groups"}, {"frequency_cm-1": 934, "symmetry": "Eg", "area_percent_of_strongest": 5, "kinetic_energy_and_motion": "O 99%; stretches B–O symmetrically"}, {"frequency_cm-1": 950, "symmetry": "Ag", "area_percent_of_strongest": 100, "kinetic_energy_and_motion": "O 98%; stretches B–O symmetrically"}, {"frequency_cm-1": 1212, "symmetry": "Eg", "area_percent_of_strongest": 24, "kinetic_energy_and_motion": "B 75%, O 25%; stretches B–O antisymmetrically"}, {"frequency_cm-1": 1278, "symmetry": "Eg", "area_percent_of_strongest": 12, "kinetic_energy_and_motion": "B 73%, O 27%; stretches B–O antisymmetrically"}, {"frequency_cm-1": 1286, "symmetry": "Ag", "area_percent_of_strongest": 4, "kinetic_energy_and_motion": "B 73%, O 27%; stretches B–O antisymmetrically"}, {"frequency_cm-1": 1338, "symmetry": "Ag", "area_percent_of_strongest": 7, "kinetic_energy_and_motion": "B 68%, O 32%; stretches B–O antisymmetrically"}], "optical_modes_by_where_symmetry_allows_them": {"Raman": "15Ag + 15Eg", "infrared": "16Au + 16Eu"}, "mean_electronic_permittivity": 3.07}, "ground_state": {"method": "r²SCAN", "program": "dft", "energy_above_hull_meV_per_atom": 0, "magnetic_order": "none"}, "notes_on_the_results": {"notes": ["The line at 344 cm⁻¹ is 95% as strong as the strongest, so a small error could make them change places.", "In the vibration at 950 cm⁻¹, with the largest move of an atom taken as 0.1 Å, the first-order changes of length include +0.08 to +0.11 Å for B–O (1.37 to 1.39 Å long, and changing most at 1.39), −0.08 Å for Al–O (1.91 Å long), −0.04 Å for Sc–O (2.13 Å long) and −0.06 to +0.01 Å for Sr–O (2.52 to 2.78 Å long, and changing most at 2.58).", "For the three strongest lines, the sites with at least 15% of the kinetic energy are: O3 (39%), O2 (31%) and O1 (28%) in the Ag line at 950 cm⁻¹; O2 (61%) and O3 (33%) in the Eg line at 344 cm⁻¹; O1 (62%) and O3 (17%) in the Eg line at 250 cm⁻¹. An element's sites are numbered in the structure's order.", "A separate calculation of its harmonic spectrum, by frozen waves, found no imaginary mode at its own wavevectors."]}, "run_times": {"this_property": ["r²SCAN DFPT Γ-point phonons, permittivity and Born charges with their ground state (32 atoms, 3×3×3 k-mesh, further k-points of its own for the field's response): 55 s on 16 vCPUs (AMD EPYC).", "r²SCAN DFPT Raman tensors and χ⁽²⁾ with their ground state (32 atoms, 2×2×2 k-mesh, 3×3×3 k-mesh for the density and further k-points of its own for the field's response): 1.8 min on 16 vCPUs (AMD EPYC).", "Together these used 43 vCPU-minutes."]}}